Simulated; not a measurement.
{"formula": "RbCl5", "space_group": "Cm", "property": "band gap", "method": {"name": "HSE06, without phonons or spin–orbit coupling, but for the values that name the coupling", "program": "dft", "known_error": "In our tests on 150 semiconductors to which it gave 1 to 4 eV, HSE06 missed the measured gap by 0.3 eV on average, and was up to about 1 eV too narrow in ionic ones."}, "notes": ["Coordinates of k are in the reciprocal axes of the conventional cell.", "The remaining notes are on the crystal's structure and ground state.", "DFT overbinds the Cl₃⁻ ion. In our test of the free ion, Cl⁻ and Cl₂ bind by 1.07 eV in CCSD(T), but by 1.50 in r²SCAN and 1.29 in HSE06. So a crystal that holds it can seem more stable than it is, by about that difference for each ion. In our tests on three salts of Br₃⁻ and I₃⁻, which are measured from the solid halogens, r²SCAN and HSE06 differed by under 0.1 eV, against 0.6 to 0.7 for those of F₃⁻."], "caution": "The crystal's structure or ground state is in some doubt; see the notes after the results.", "values": {"band_gap_eV": 3.6, "gap_type": "indirect", "valence_top_at": "zone-boundary point k = (1, 0, −0.5)", "conduction_bottom_at": "zone-boundary point k = (0, 0, 0.5)", "least_direct_gap_eV": 3.64, "least_direct_gap_at": "zone-boundary point k = (1, 0, −0.5)", "band_gap_with_spin_orbit_eV": 3.6}, "structure": {"cell": {"a": 7.842, "b": 6.226, "c": 8.562, "beta": 119.71}, "sites": [["Rb", "2a", 0, 0, 0], ["Cl", "2a", 0.0435, 0, 0.6281], ["Cl", "2a", 0.2923, 0, 0.439], ["Cl", "2a", 0.3382, 0, 0.8601], ["Cl", "2a", 0.4747, 0, 0.333], ["Cl", "2a", 0.6712, 0, 0.1245]], "relaxed_in": "r²SCAN+rVV10", "starting_structure": "a calculated one from the Alexandria database"}, "ground_state": {"method": "r²SCAN+rVV10", "program": "dft", "energy_above_hull_meV_per_atom": 35, "band_gap_eV": 2.48, "magnetic_order": "none"}, "notes_on_the_results": {"notes": ["Spin–orbit coupling doesn't change the gap in r²SCAN on this structure, and so is taken not to change HSE06's.", "The remaining notes are on the crystal's structure and ground state.", "The crystal's relaxation moved far from the starting structure."]}, "run_times": {"this_property": ["HSE06 single point with band energies (6 atoms, 63 k-points, bands at 7 k-points): 12 s on 16 vCPUs (AMD EPYC).", "r²SCAN single point, 2 runs (6 atoms): 3 s (63 k-points) and 7 s (240 k-points) on 4 vCPUs (AMD EPYC).", "r²SCAN single point with band energies, 3 runs (6 atoms, 63 k-points): from 5 s (bands at 34 k-points) to 17 s (bands at 122 k-points) on 4 vCPUs (AMD EPYC), summing to 31 s.", "r²SCAN+SOC single point with band energies (6 atoms, 63 k-points, with a search for the band edges over many further k-points): 12 s on 16 vCPUs (AMD EPYC).", "Together these used 9.1 vCPU-minutes.", "Of these, the runs added for a study of the band edges with spin–orbit coupling (methods run: r²SCAN, r²SCAN+SOC) used 5.9 vCPU-minutes.", "A calculation may also rest on runs that weren't added for it."]}}